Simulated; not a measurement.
{"formula": "BaSb3", "space_group": "C2/m", "property": "surface energy and work function", "of": {"face": "(0 0 1)", "termination": "Ba, with Sb at 0.58 Å beneath it as cut"}, "method": {"name": "r²SCAN+rVV10 on a slab", "program": "dft", "known_error": "In our r²SCAN tests, work functions were 0.2 eV too low on average and up to 0.7 (37 faces of 16 crystals), and five elements' mean surface energies within 21% of measurement; compounds' are untested."}, "notes": ["The surface stress is rough: in our test on one face of a metal, it went from 0.8 to 1.9 N/m with the mesh and the thickness.", "The cut breaks 12.9 Ba–Sb (3.61 to 3.73 Å) bonds per nm², for the two new faces together.", "The slab is bare and stoichiometric. A learned potential (PET-OMat) chose its cut and starting positions, from which r²SCAN+rVV10 relaxed it. A reconstruction may have been missed, and no other thickness was tried.", "The values leave out spin–orbit coupling."], "structure": {"cell": {"a": 10.831, "b": 8.559, "c": 6.502, "beta": 112.53}, "sites": [["Ba", "4i", 0.1636, 0, 0.323], ["Sb", "4i", 0.4877, 0, 0.7733], ["Sb", "8j", 0.1381, 0.2216, 0.7984]], "relaxed_in": "r²SCAN+rVV10", "starting_structure": "a calculated one from the Materials Project", "slab": {"atoms": 24, "thickness_A": 18.0, "surface_cell": {"a": 6.9, "b": 6.9, "gamma": 103.4}}}, "values": {"surface_energy_J_per_m2": 0.45, "work_function_eV": 2.82, "tensile_surface_stress_averaged_over_directions_N_per_m": -0.1, "outer_atoms_move_out_from_slab_middle_A": {"Ba": -0.26}}, "ground_state": {"method": "r²SCAN+rVV10", "program": "dft", "energy_above_hull_meV_per_atom": 0, "magnetic_order": "none"}, "run_times": {"this_property": ["The learned potential PET-OMat, first guess at the structure, which DFT may not use (8 atoms): 9 s on 4 vCPUs (Intel Xeon).", "The learned potential PET-OMat, screening and relaxations of candidate slabs, 3 runs (at most 112 atoms): from 27 s (1 face) to 2.5 min (12 faces) on 16 vCPUs, summing to 3.5 min.", "r²SCAN+rVV10 relaxation in a fixed cell, 3 runs (cell with vacuum): from 47 s (24 atoms, 36 k-points, 5 steps) to 50 s (24 atoms, 30 k-points, 7 steps) on 16 vCPUs (AMD EPYC), summing to 2.4 min.", "r²SCAN+rVV10 single point, 6 runs: from 21 s (8 atoms, 704 k-points) to 42 s (24 atoms, 63 k-points, cell with vacuum) on 16 vCPUs (AMD EPYC), summing to 3.1 min.", "Together these used 2.4 vCPU-hours.", "These runs were for 3 cuts of its faces together."]}}